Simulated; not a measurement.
{"formula": "BaHo4Si5O17", "space_group": "P2_1/m", "property": "band gap", "method": {"name": "HSE06, without phonons or spin–orbit coupling", "program": "our DFT code"}, "notes": ["Real 4f levels can lie within the gap, and absorb light below it.", "Coordinates of k are in the reciprocal axes of the conventional cell.", "The remaining notes are on the crystal's structure and ground state.", "Ho is calculated as trivalent, with its 4f electrons held in the core, so their moment and levels are left out. Its PAW file is pslibrary's, regenerated with an added f projector that was set by agreement with VASP."], "structure": {"cell": {"a": 5.508, "b": 19.752, "c": 6.855, "beta": 106.71}, "sites": [["Ba", "2e", 0.2413, 0.25, 0.3108], ["Ho", "4f", 0.302, 0.0386, 0.6183], ["Ho", "4f", 0.3539, 0.6587, 0.0205], ["Si", "2e", 0.064, 0.25, 0.7797], ["Si", "4f", 0.1969, 0.0611, 0.0953], ["Si", "4f", 0.2291, 0.6353, 0.4942], ["O", "2a", 0, 0, 0], ["O", "2e", 0.3573, 0.25, 0.9186], ["O", "2e", 0.8636, 0.25, 0.9123], ["O", "4f", 0.0188, 0.1835, 0.6292], ["O", "4f", 0.0415, 0.1287, 0.113], ["O", "4f", 0.1024, 0.563, 0.5198], ["O", "4f", 0.3637, 0.6732, 0.7053], ["O", "4f", 0.3707, 0.0734, 0.9402], ["O", "4f", 0.3752, 0.0347, 0.3142], ["O", "4f", 0.4206, 0.629, 0.3521]], "relaxed_in": "r²SCAN", "starting_structure": "a calculated one from the Materials Project"}, "values": {"band_gap_eV": 6.62, "gap_type": "indirect, but nearly direct", "valence_top_at": "zone-boundary point k = (0, 0, 0.5)", "conduction_bottom_at": "Γ", "least_direct_gap_eV": 6.64, "least_direct_gap_at": "Γ"}, "ground_state": {"method": "r²SCAN", "program": "our DFT code", "energy_above_hull_meV_per_atom": 0, "band_gap_eV": 5.54, "magnetic_order_without_4f_moments": "none"}, "notes_on_the_results": {"on_the_method": {"known_error": "In our tests on 19 crystals other than halides to which it gave over 6 eV, HSE06 missed the measured gap, mostly an edge of absorption, by 0.65 eV on average, and was usually too narrow."}}, "run_times": {"this_property": ["Our DFT code, HSE06 single point with band energies (54 atoms, 10 k-points, bands at 6 k-points): 6.8 min on 32 vCPUs (AMD EPYC)."]}}